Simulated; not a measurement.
{"formula": "Zn4Te3Se", "space_group": "P-43m", "property": "surface energy and band edges", "of": {"face": "(2 1 1)", "terminations": ["Zn2Te2, with Zn at 1.10 Å beneath it as cut", "ZnTeSe, with Zn at 0.09 Å beneath it as cut"]}, "method": {"name": "r²SCAN+rVV10 on a slab", "program": "dft"}, "notes": ["The cut breaks 8.0 Zn–Te (2.62 Å) and 1.1 Zn–Se (2.49 Å) bonds per nm², for the two new faces together.", "The slab's two sides differ, so its energy and stress are their means, and any pair of numbers is in the order of the terminations.", "The slab is bare and stoichiometric. A learned potential (PET-OMat) chose its cut.", "The values leave out spin–orbit coupling.", "The remaining notes are on the crystal's structure and ground state.", "The gap in r²SCAN+rVV10 is typically 20 to 30% too narrow, by our tests.", "With spin–orbit coupling a gap in r²SCAN+rVV10 is usually too narrow, so it needn't be nearer the real one than the gap without."], "caution": "Some of these results are doubtful; see the notes after them.", "values": {"mean_surface_energy_J_per_m2": null, "ionisation_energy_eV": null, "electron_affinity_eV": null}, "structure": {"cell": {"a": 5.974}, "sites": [["Zn", "4e", 0.2406, 0.2406, 0.2406], ["Te", "3c", 0, 0.5, 0.5], ["Se", "1a", 0, 0, 0]], "relaxed_in": "r²SCAN+rVV10", "starting_structure": "an ordered model of a disordered alloy, made by putting other elements into a structure from the Materials Project or the Crystallography Open Database and relaxing it with the learned potential PET-OMat", "slab": {"atoms": 64, "thickness_A": 19.5, "surface_cell": {"a": 8.45, "b": 10.35, "gamma": 90.0}}}, "ground_state": {"method": "r²SCAN+rVV10", "program": "dft", "energy_above_hull_meV_per_atom": 18, "magnetic_order": "none"}, "notes_on_the_results": {"notes": ["As cut, the slab has an electric field inside, from a polar cut or from charge that passes between its sides, and it wasn't relaxed. Another termination of this face needn't have one. Such a field tilts a slab's levels, and makes its energy depend on its thickness. So its figures are unreliable, and none is given as a value."], "on_the_method": {"known_error": "None applies, since it gives no value."}}, "run_times": {"this_property": ["The learned potential PET-OMat, first guess at the structure, which DFT may not use (8 atoms): 9 s on 4 vCPUs (Intel Xeon).", "The learned potential PET-OMat, screening and relaxations of candidate slabs, 4 runs (at most 128 atoms): from 57 s (1 face) to 2.3 min (9 faces) on 16 vCPUs, summing to 5.9 min.", "r²SCAN+rVV10 single point, 12 runs: from 6 s (8 atoms, 80 k-points) to 2.6 min (8 atoms, 1,134 k-points) on 4 vCPUs, summing to 10 min.", "r²SCAN+rVV10 single point, 9 runs: from 20 s (32 atoms, 16 k-points, cell with vacuum) to 14 min (96 atoms, 21 k-points, cell with vacuum) on 16 vCPUs, summing to 32 min.", "r²SCAN+rVV10 relaxation in a fixed cell, 3 runs (cell with vacuum): from 44 s (24 atoms, 6 k-points, 4 steps) to 2.9 min (24 atoms, 9 k-points, 5 steps) on 4 vCPUs, summing to 4.8 min.", "r²SCAN+rVV10 relaxation in a fixed cell (32 atoms, 9 k-points, cell with vacuum, 4 steps): 22 s on 16 vCPUs (AMD EPYC).", "r²SCAN+rVV10 single point with band energies, 2 runs (cell with vacuum): 64 s (32 atoms, 16 k-points, bands at 24 k-points) and 71 s (40 atoms, 12 k-points, bands at 22 k-points) on 16 vCPUs (AMD EPYC).", "r²SCAN+rVV10 single point with band energies, 2 runs (8 atoms, bands at 1 k-point): 5 s (32 k-points) and 8 s (54 k-points) on 4 vCPUs (AMD EPYC).", "HSE06 single point with band energies (8 atoms, 54 k-points, bands at 1 k-point): 21 s on 16 vCPUs (AMD EPYC).", "HSE06 single point, 2 runs (24 atoms, cell with vacuum): 8.2 min (9 k-points) and 8.3 min (6 k-points) on 16 vCPUs (AMD EPYC).", "Together these used 16 vCPU-hours.", "These runs were for 6 cuts of its faces together."]}}